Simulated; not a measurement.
{"formula": "CaCrPa2O8", "space_group": "Cmmm", "property": "a calculation that gave no result", "of": {"calculation": "a calculation of field gradients", "settings": {"element": "O", "spin_orbit": false}}, "method": {"name": "a calculation of field gradients, for the crystal as relaxed in r²SCAN", "program": "dft"}, "notes": ["The remaining notes are on the crystal's structure and ground state.", "Few compounds of Pa have been made, so a missing competing phase is likelier than usual.", "r²SCAN can choose the wrong magnetic order, or give one to a crystal that really has none."], "caution": "The crystal's structure or ground state is in some doubt; see the notes after the results.", "structure": {"cell": {"a": 6.807, "b": 6.914, "c": 6.959}, "sites": [["Ca", "2a", 0, 0, 0], ["Cr", "2d", 0, 0, 0.5], ["Pa", "4l", 0, 0.5, 0.2568], ["O", "4i", 0, 0.3193, 0], ["O", "4j", 0, 0.2939, 0.5], ["O", "8o", 0.188, 0, 0.2954]], "relaxed_in": "r²SCAN", "starting_structure": "a calculated one from the Alexandria database"}, "ground_state": {"method": "r²SCAN", "program": "dft", "energy_above_hull_meV_per_atom": 212, "magnetic_order": "antiferromagnetic"}, "notes_on_the_results": {"notes": ["The electrons settled in another state when they were calculated again.", "The remaining notes are on the crystal's structure and ground state.", "Without a U, the gap in r²SCAN of a compound with moments on an open d shell can be several times too narrow."]}, "run_times": {"this_calculation": ["r²SCAN single point with electric field gradients, 2 runs (24 atoms, 128 k-points, spin-polarised): 30 to 52 s each on 16 vCPUs (Intel Xeon)."]}}